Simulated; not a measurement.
{"formula": "Y2ScIr4Ga3", "space_group": "P-4m2", "property": "orbital make-up of the electronic states", "method": {"name": "r²SCAN, with Löwdin's projections of the states", "program": "our DFT code", "known_error": "In our tests on 61 crystals, our DFT code and VASP agreed within 0.05 eV on a centre and 1 point on a share nine times in ten, but another choice of orbitals often changes a share by 10 to 60% of itself, and typically moves a centre by 0.1 eV, or by 0.3 for an early metal's d and 0.7 for a metal's p."}, "notes": ["Our DFT code projects the states on free atoms' orbitals, made orthogonal by Löwdin's method, and our own script averages over energy, so counts and shares are approximate.", "A shell's centre is the mean energy of the middle 80% of its filled states, over all its element's atoms, and its marks are the means around their 10% and 90% points. Its count includes its share of the bonds, so a formally empty shell has one too.", "Energies are from the Fermi level, and states are counted down to −12 eV, or −17 for Y 4d, Sc 3d, Ga 4s and Ga 4p. A shell may have gaps between its marks, so its centre is a mean and needn't be a level. Weight in a distant band can pull a mark far out, and the centre too.", "Densities of states are of both spins, and are converged to about 5%, except beside narrow peaks and in dips. Those at the Fermi level are averaged over about 0.1 eV, so beside a steep edge they take in its tail.", "The rest of the states lies in shells that aren't named, such as most elements' outer s, or in no orbital, as between the atoms. Most metals' empty p shells aren't projected on, so their neighbours' counts and shares take in part of that weight.", "The d shells of Y and Sc are wide enough to take in part of the neighbours' states, so their weight in the filled states and at the Fermi level can be too high.", "These states are calculated without spin–orbit coupling, which would split Ir 5d."], "values": {"filled_shells": {"Y 4d": {"electrons_per_atom": 1.8, "centre_eV": -2.77, "lower_mark_eV": -6.5, "upper_mark_eV": -0.4}, "Sc 3d": {"electrons_per_atom": 1.8, "centre_eV": -2.48, "lower_mark_eV": -4.9, "upper_mark_eV": -0.3}, "Ir 5d": {"electrons_per_atom": 8.1, "centre_eV": -2.58, "lower_mark_eV": -4.4, "upper_mark_eV": -1.1}, "Ga 4s": {"electrons_per_atom": 1.2, "centre_eV": -7.23, "lower_mark_eV": -8.7, "upper_mark_eV": -2.7}, "Ga 4p": {"electrons_per_atom": 2.3, "centre_eV": -3.3, "lower_mark_eV": -5.6, "upper_mark_eV": -0.6}}, "states_at_the_fermi_level_per_eV_per_atom": 0.52, "mean_states_per_eV_per_atom_in_ranges_from_the_fermi_level": {"−1.5 to 0 eV": 0.64, "−0.3 to 0 eV": 0.56, "0 to 0.3 eV": 0.44, "0 to 1.5 eV": 0.58}, "shares_at_the_fermi_level_percent": {"Ir 5d": 28, "Ga 4p": 24, "Y 4d": 20, "Sc 3d": 12, "Ga 4s": 3, "the rest": 13}, "states_at_the_fermi_level_per_eV_per_atom_of_its_element": {"Y 4d": 0.54, "Sc 3d": 0.63, "Ir 5d": 0.37, "Ga 4s": 0.055, "Ga 4p": 0.41}}, "structure": {"cell": {"a": 4.137, "c": 10.84}, "sites": [["Y", "2g", 0, 0.5, 0.2756], ["Sc", "1a", 0, 0, 0], ["Ir", "1c", 0.5, 0.5, 0.5], ["Ir", "1d", 0, 0, 0.5], ["Ir", "2g", 0, 0.5, 0.8512], ["Ga", "1b", 0.5, 0.5, 0], ["Ga", "2g", 0, 0.5, 0.6238]], "relaxed_in": "r²SCAN", "starting_structure": "a calculated one from the Alexandria database"}, "ground_state": {"method": "r²SCAN", "program": "our DFT code", "energy_above_hull_meV_per_atom": 70, "magnetic_order": "none"}, "notes_on_the_results": {"notes": ["Within 1.5 eV of the Fermi level the density of states, per eV and atom and averaged over about 0.1 eV, is highest (1.16) at the lower end of that range. Within 1.5 eV of the Fermi level it is lowest (0.41) at −0.65 eV."]}, "run_times": {"this_property": ["Our DFT code, r²SCAN single point with density of states (10 atoms, 324 k-points, 1,536-point k-mesh for the density of states): 41 s on 16 vCPUs (Intel Xeon)."]}}